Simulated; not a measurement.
{"step": "TaNI2* → TaNI* + I*", "face": "ε-TaN(10-11)", "about": "Part of a network of reactions for the thermal atomic layer deposition of TaN on itself. The slab was cut from the crystal at rev-vdW-DF2's lattice (a = 5.210, c = 2.913 Å), and is 9.2 Å thick, with its lowest 58% of atoms held and N outermost. In rev-vdW-DF2 it had the lowest surface energy of 12 endings with the film's own formula, of 4 low-index faces that aren't polar, each in its smallest cell. In rev-vdW-DF2's tests of this slab with Cl, CO and an adatom, a finer k-mesh than the energies' moved an energy of adsorption by up to 0.02 eV (0.7%), a wider cell (where the site was the same) by 0.006 eV (0.3%), and more held layers by 0.03 eV (1.1%), where the percentages are of those energies' mean size. Vibrations are taken on a rigid slab, so by the reduced mass the stretch of a bond to one of its N, other than H's, can be a quarter or more too low. The film is taken to be this form of the crystal, though it may grow in another, or be amorphous.", "method": "Plane-wave PAW DFT in our DFT code. rev-vdW-DF2 made the structures and vibrations, from starts that learned potentials proposed, and r²SCAN+rVV10, optB88-vdW and RPBE are single points on those structures. optB88-vdW is close kin to rev-vdW-DF2, so their agreement shows little, and RPBE has no dispersion, so it binds large fragments too weakly. A star marks what is adsorbed. Each fragment is alone in its cell on a clean face, where a film that grows is crowded and rough. Energies are electronic, with no zero-point energy unless they say so. The slab is Ta48N48, with its lowest 56 atoms held, in a cell of 1.12 nm² by 27.5 Å, with a dipole correction. Its k-mesh is 2×2 shifted for structures and 3×3 shifted for energies, which are extrapolated from a Gaussian smearing of 0.2 eV. Each energy had a search for lower electronic states. rev-vdW-DF2's also tested for a magnet, and the other methods have spin only where it found one. Wavenumbers are with the slab held still, so by the reduced mass the stretch of a bond to one of its atoms is too low, by up to about half where that atom is much the lighter. Reactants and products are each at their lowest found, and apart, from runs that aren't among those timed here. Atoms count as bonded within 1.22 times the sum of their covalent radii plus 0.1 Å, and hollows of different stacking aren't told apart.", "search": "The learned potential PET-MAD began 18 scans and 40 guesses with the bonds half made, and refined the lowest, which it also tried at 24 other places. Another learned potential climbed from 32 copies of the lowest tops. DFT tried 4 of the lowest paths, and a lower one may exist. Moves between sites and conformers are taken to be faster than the step. One calculator jumped between all these structures, which is the likely cause of any warning on its trajectory's energy.", "known_errors": ["Against 15 barriers of small molecules on Ru, Rh, Ir and NiAl, derived from measurements (three are those of functionals that match molecular beams, one of them RPBE), the mean absolute error was 0.41 eV (46% of the mean size) in rev-vdW-DF2, 0.50 (55%) in r²SCAN+rVV10, 0.35 (39%) in optB88-vdW and 0.16 (18%) in RPBE. On average rev-vdW-DF2 put the 7 from the gas 0.56 eV (77%) too low, the 5 splittings on the surface 0.29 eV (31%) too low and the 3 recombinations 0.28 eV (22%) too high. In rev-vdW-DF2, 29 differences between them of over 0.2 eV (0.87 on average) were 58% off, and 86% had the right sign. So rev-vdW-DF2 missed our pass mark (0.2 eV and 25%, with differences under 50% off and 85% right in sign). RPBE met it. Trends between faces are barely tested. No measured case had a halogen, a precursor or a large ligand, or was on Mo or a silicide.", "In all 26 whole reactions that were checked against tabulated enthalpies (of metal halides, carbonyls and RuO₄), all four methods put the way from the gaseous precursor to the film too far uphill, by a mean 1.6 to 1.9 eV a molecule (47% to 57% of the mean size). Their spread doesn't show this error, and how it's shared among the steps is unknown.", "A random 162 steps were searched again on PET-MAD alone, about three times as hard and from another seed. In rev-vdW-DF2 its top was over 0.1 eV lower (about 14% of a typical barrier) in 24, and that much higher in 11. Only 10 of the lower ones were converged saddles that lead to the products, and those were at most 0.5 eV lower.", "As a test of the program alone, VASP made r²SCAN+rVV10 single points on the same structures for 1099 steps of smaller fragments without spin. Its barriers differed from our DFT code's by a mean 0.004 eV (0.6% of their mean size), and by at most 0.03."], "outcome": "The top is a saddle that was converged on DFT's forces, with a negative curvature along its mode. DFT relaxations from its two sides gave the structures before and after it. Those could stop at 0.05 eV/Å, so either may be a shelf and no true minimum. The Ta–I distance is already 3.77 Å in the minimum before this saddle, which is past what counts as a bond. ", "top_above_the_reactants_eV": {"r²SCAN+rVV10": 0.08, "optB88-vdW": 0.09, "RPBE": 0.19}, "reaction_energy_eV": {"rev-vdW-DF2": -0.14, "r²SCAN+rVV10": -0.11, "optB88-vdW": -0.08, "RPBE": -0.15, "range": "0.07 eV, 58% of their mean size (0.06 eV without RPBE)", "signs": "agree"}, "rates": {"about": "By transition-state theory, at kT/h over the highest in free energy of the top and the two sides, with no tunnelling, diffusion or count of equivalent paths. Where two fragments meet, a constant is per site, and is to be multiplied by both coverages. The adsorbate's atoms vibrate harmonically on a rigid slab, with imaginary modes and those under 50 cm⁻¹ raised to that, which understates the entropy of what is loosely bound.", "°C": [200, 300, 400], "forward": {"rev-vdW-DF2_zero_point_change_to_the_top_eV": 0.0, "rev-vdW-DF2_prefactor_over_the_top_at_300_°C_per_s": "1.0e+12", "log10_rate_constant_per_s": {"rev-vdW-DF2": [11.8, 11.8, 11.8], "r²SCAN+rVV10": [11.1, 11.3, 11.4], "optB88-vdW": [11.1, 11.2, 11.4], "RPBE": [10.0, 10.4, 10.6], "range": [1.8, 1.4, 1.2], "range_without_RPBE": [0.7, 0.6, 0.4]}}, "backward": {"rev-vdW-DF2_zero_point_change_to_the_top_eV": 0.0, "rev-vdW-DF2_prefactor_over_the_top_at_300_°C_per_s": "1.4e+12", "log10_rate_constant_per_s": {"rev-vdW-DF2": [10.4, 10.7, 10.9], "r²SCAN+rVV10": [10.1, 10.5, 10.7], "optB88-vdW": [10.4, 10.7, 10.9], "RPBE": [8.5, 9.2, 9.6], "range": [1.9, 1.5, 1.3], "range_without_RPBE": [0.3, 0.2, 0.2]}}}, "in_rev-vdW-DF2": {"apart": {"TaNI2*": "Ta to 1 N and 4 Ta; I to 1 Ta; N to 2 Ta", "TaNI*": "Ta to 2 N and 4 Ta; N to 2 Ta", "I*": "I to 2 Ta"}, "along_the_path": {"before": {"eV_against_the_top_on_the_structures_mesh": -0.03, "parting_Ta1–I2_Å": 3.77, "bonded": "Ta to 2 N and 4 Ta; I to 2 Ta; I to 1 Ta; N to 2 Ta"}, "top": {"eV_against_the_top_on_the_structures_mesh": 0.0, "parting_Ta1–I2_Å": 3.95, "bonded": "Ta to 2 N and 4 Ta; I to 2 Ta; N to 2 Ta"}, "after": {"eV_against_the_top_on_the_structures_mesh": -0.03, "parting_Ta1–I2_Å": 4.06, "bonded": "Ta to 2 N and 4 Ta; I to 2 Ta; N to 2 Ta"}}, "at_the_top": {"bonds_to_the_slab_Å": {"Ta1–N(s)": [1.99, 2.04], "Ta1–Ta(s)": [2.84, 2.99, 3.02, 3.45], "I2–Ta(s)": [2.85, 3.13], "N4–Ta(s)": [2.14, 2.25]}, "own_bonds_Å": {"Ta1–I3": 2.71, "Ta1–N4": 1.88}, "bader_charge_e": -0.45, "bader_charges_e": {"Ta1": 1.93, "I2": -0.5, "I3": -0.5, "N4": -1.38}, "work_function_eV": {"clean": 4.28, "with_it": 4.43}, "d_band_centre_of_the_bonded_atoms_when_clean_eV": 0.92, "largest_move_of_a_slab_atom_Å": 0.23, "wavenumbers_cm-1": "12i 34 39 60 94 117 132 170 220 336 469 699", "structure_Å": "Ta1 0.00 0.00 1.01; I2 -3.67 1.27 1.75; I3 0.56 1.93 2.83; N4 1.45 -1.17 0.78; Ta(s) -1.62 0.25 -1.31; Ta(s) 0.40 -2.41 -0.76; Ta(s) 0.30 2.88 -0.86; N(s) 0.45 0.83 -0.79; Ta(s) 2.58 0.12 -0.50; N(s) -1.26 -1.31 0.18; Ta(s) -5.05 0.18 -0.84; Ta(s) -2.82 2.81 -0.50"}}, "run_times": ["a search for a fragment's poses with the learned potential PET-MAD (100 atoms): 473 s on 16 vCPUs (Intel Xeon).", "a search for a step's saddles with the learned potential PET-MAD (100 atoms): 601 s on 16 vCPUs (Intel Xeon).", "rev-vdW-DF2 search for a saddle and its ends in our DFT code, with the learned potential PET-MAD choosing the steps, 5 runs (100 atoms): 428 to 2,489 s each on 16 vCPUs (AMD EPYC, Intel Xeon).", "rev-vdW-DF2 relaxation of a slab in our DFT code (96 atoms): 72 s on 16 vCPUs (AMD EPYC).", "rev-vdW-DF2 single point on a slab in our DFT code, with a search for lower electronic states, 3 runs (96 to 100 atoms): 88 to 1,955 s each on 16 vCPUs (AMD EPYC, Intel Xeon).", "r²SCAN+rVV10 single point on a slab in our DFT code, with a search for lower electronic states, 2 runs (96 to 100 atoms): 267 to 280 s each on 16 vCPUs (AMD EPYC).", "optB88-vdW single point on a slab in our DFT code, with a search for lower electronic states, 2 runs (96 to 100 atoms): 106 to 127 s each on 16 vCPUs (AMD EPYC, Intel Xeon).", "RPBE single point on a slab in our DFT code, with a search for lower electronic states, 2 runs (96 to 100 atoms): 93 to 103 s each on 16 vCPUs (AMD EPYC, Intel Xeon).", "searches for saddles and their ends with a learned potential, and not DFT (100 atoms): 53 s on one shared H100.", "rev-vdW-DF2 force constants of an adsorbate by finite differences in our DFT code (100 atoms): 1,582 s on 16 vCPUs (Intel Xeon)."]}